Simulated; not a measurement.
{"formula": "LaBi2Cu2O4S2", "space_group": "I4/mmm", "property": "Bader charges", "method": {"name": "r²SCAN+rVV10, with Bader's analysis of the density", "program": "our DFT code", "known_error": "In our tests on over 100 crystals, our DFT code's and VASP's mean charges of an element differed by 0.01 e in the median, and by about 0.3 e at most, in perchlorates, where our DFT code's match a calculation with all the electrons."}, "notes": ["A Bader charge is not an oxidation state: in a salt it's usually smaller, and in an alloy it also counts how the atoms share the space.", "Our own script averages the atoms' charges, and gives any maximum of the density on a bond between two like atoms of a non-metal or metalloid to those atoms.", "Electrons between the atoms, as in an electride, count as an atom's unless the density has a maximum there.", "The values leave out spin–orbit coupling.", "The remaining notes are on the crystal's structure and ground state.", "r²SCAN binds monovalent Cu in oxides too weakly against divalent Cu and the metal, by about 0.1 eV for each Cu atom in our test against measurement. So it makes Cu₂O unstable against CuO and Cu, though the real one is stable."], "structure": {"cell": {"a": 3.917, "c": 23.704}, "sites": [["La", "2a", 0, 0, 0], ["Bi", "4e", 0, 0, 0.3901], ["Cu", "4d", 0, 0.5, 0.25], ["O", "8g", 0, 0.5, 0.0643], ["S", "4e", 0, 0, 0.1959]], "relaxed_in": "r²SCAN+rVV10", "starting_structure": "a calculated one from the Alexandria database"}, "values": {"mean_charges_e": {"La": 2.18, "Bi": 1.85, "Cu": 0.57, "O": -1.3, "S": -0.91}, "mean_basin_volumes_Å3": {"La": 17.4, "Bi": 19.9, "Cu": 12.2, "O": 13.5, "S": 23.2}}, "ground_state": {"method": "r²SCAN+rVV10", "program": "our DFT code", "energy_above_hull_meV_per_atom": 20, "magnetic_order": "none"}, "notes_on_the_results": {"notes": ["The remaining notes are on the crystal's structure and ground state.", "The ground state's Fermi level lies about 0.3 eV below a gap of about 0.6 eV, with 1 hole between them for every 11 atoms."]}, "run_times": {"this_property": ["Our DFT code, r²SCAN+rVV10 single point with Bader charges (11 atoms, 675 k-points): 13 s on 16 vCPUs (AMD EPYC)."]}}